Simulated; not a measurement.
{"formula": "Ti2MoSn", "space_group": "P4/mmm", "property": "relaxed structure and formation energy", "method": {"name": "r²SCAN", "program": "dft", "known_error": "On alloys and other crystals with few anions or none in our tests, it missed measured formation enthalpies by 0.05 eV per atom and volumes by 1.5% on average. Its competing phases and elements may have used any of our builds. Put on one zero, their energies agreed within 0.13 meV per atom in nine of ten, but about one magnetic run in fifty ended in another state."}, "notes": ["A learned potential took the relaxation's first steps, and DFT finished it. No distortion of lower symmetry was looked for, except any that an order of spins or orbitals brings, so the crystal may be unstable against one.", "The values with spin–orbit coupling rest on a further run, with no atom moved. All the others leave it out.", "The hull is built from a list of measured and predicted phases of these elements, in the same method. Most of those were relaxed by a learned potential and then loosely by DFT, which in a few left the potential's cell as it was.", "In our tests the cohesive energies of 22 transition metals missed by 0.4 eV per atom on average, and a compound carries its elements' errors in proportion.", "The states at the Fermi level are averaged over about 0.1 eV.", "The formation energy is relative to ω-Ti (lower in r²SCAN than its usual form), bcc Mo and grey Sn.", "r²SCAN puts grey tin, the reference for Sn, about 0.1 eV per atom too far below white tin, the metal (against the real difference in Mehl et al., arXiv:2010.07168). So a metal's formation energy can be about 0.1 eV too high for each Sn atom, as our fit to measured intermetallics also finds, with a wide scatter. That changes its energy above the hull only where elemental Sn is a competing phase."], "structure": {"cell": {"a": 4.403, "c": 3.52}, "sites": [["Ti", "2e", 0, 0.5, 0.5], ["Mo", "1a", 0, 0, 0], ["Sn", "1c", 0.5, 0.5, 0]], "relaxed_in": "r²SCAN", "before_relaxation": {"source": "a calculated one from the Alexandria database", "space_group": "P4/mmm", "cell": {"a": 4.424, "c": 3.512}, "sites": [["Ti", "2e", 0, 0.5, 0.5], ["Mo", "1a", 0, 0, 0], ["Sn", "1c", 0.5, 0.5, 0]]}}, "values": {"formation_energy_eV_per_atom": -0.312, "energy_above_hull_meV_per_atom": 60, "cohesive_energy_eV_per_atom": 4.88, "band_gap_eV": 0.0, "states_at_fermi_level_per_eV_per_atom": 0.48, "unenhanced_sommerfeld_coefficient_mJ_per_K2_per_mol_of_atoms": 1.14, "density_g_per_cm3": 7.55, "volume_Å3_per_atom": 17.06, "magnetic_order": "none", "formation_energy_with_spin_orbit_eV_per_atom": -0.312, "band_gap_with_spin_orbit_eV": 0.0, "states_at_fermi_level_with_spin_orbit_per_eV_per_atom": 0.48, "dimensions_of_bonding": 3, "is_polar": false, "nearest_neighbours_Å": {"Ti–Mo": 2.82, "Ti–Sn": 2.82}, "neighbours": {"Ti": "4 Mo at 2.82 Å, 4 Sn at 2.82 Å and 4 Ti at 3.11 Å", "Mo": "8 Ti at 2.82 Å and 4 Sn at 3.11 Å", "Sn": "8 Ti at 2.82 Å and 4 Mo at 3.11 Å"}, "shortest_distances_of_other_pairs_Å": {"Mo–Mo": 3.52, "Sn–Sn": 3.52}, "lowest_mixture_of_other_formulas": [{"formula": "Ti5Sn3", "space_group": "P6_3/mcm", "share_of_atoms": 0.5, "formation_energy_eV_per_atom": -0.388, "structure_is_from": "the Materials Project"}, {"formula": "TiMo4", "space_group": "R-3m", "share_of_atoms": 0.312, "formation_energy_eV_per_atom": -0.137, "structure_is_from": "OQMD"}, {"formula": "Ti2Sn", "space_group": "P6_3/mmc", "share_of_atoms": 0.188, "formation_energy_eV_per_atom": -0.382, "structure_is_from": "the Materials Project"}], "energy_above_that_mixture_meV_per_atom": -4}, "notes_on_the_results": {"notes": ["The crystal lies 60 meV per atom above another structure of this formula, one built by analogy with a form of Ti₂NbSn, in space group Cmcm. That structure has a formation energy of −0.372 eV per atom and 17.2 Å³ per atom, and is listed with 8 atoms in its primitive cell. On its own mesh of k-points, that structure's gap is zero in r²SCAN.", "No lower state came from starting with parallel or opposed spins."]}, "run_times": {"relaxation_and_ground_state": ["The learned potential PET-MAD, first guess at the structure, which DFT may not use (4 atoms): 7 s on 4 vCPUs (AMD EPYC).", "r²SCAN single point, 11 runs: from 4 s (4 atoms, 512 k-points, light settings) to 16 s (8 atoms, 256 k-points, spin-polarised, light settings) on 4 vCPUs, summing to 1.7 min.", "r²SCAN relaxation (4 atoms, 504 k-points, 6 steps): 9 s on 4 vCPUs (Intel Xeon).", "r²SCAN relaxation (4 atoms, 3,146 k-points, 4 steps): 12 s on 16 vCPUs (Intel Xeon).", "r²SCAN single point with band energies (4 atoms, 686 k-points, bands at 291 k-points): 10 s on 4 vCPUs (Intel Xeon).", "r²SCAN single point with density of states (4 atoms, 2,000 k-points): 14 s on 4 vCPUs (Intel Xeon).", "r²SCAN+SOC single point with density of states (4 atoms, 2,000 k-points): 17 s on 16 vCPUs (Intel Xeon).", "Together these used 17 vCPU-minutes."]}}